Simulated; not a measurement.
{"formula": "ZrNb3Ir6", "space_group": "P2_1/m", "property": "relaxed structure and formation energy", "method": {"name": "r²SCAN", "program": "dft", "known_error": "On alloys and other crystals with few anions or none in our tests, it missed measured formation enthalpies by 0.05 eV per atom and volumes by 1.5% on average. Its competing phases and elements may have used any of our builds. Put on one zero, their energies agreed within 0.13 meV per atom in nine of ten, but about one magnetic run in fifty ended in another state."}, "notes": ["A learned potential took the relaxation's first steps, and DFT finished it. No distortion of lower symmetry was looked for, except any that an order of spins or orbitals brings, so the crystal may be unstable against one.", "The values with spin–orbit coupling rest on a further run, with no atom moved. All the others leave it out.", "The hull is built from a list of measured and predicted phases of these elements, in the same method. Most of those were relaxed by a learned potential and then loosely by DFT, which in a few left the potential's cell as it was.", "In our tests the cohesive energies of 22 transition metals missed by 0.4 eV per atom on average, and a compound carries its elements' errors in proportion.", "The states at the Fermi level are averaged over about 0.1 eV.", "A label such as Nb1 counts that element's sites, in the structure's order.", "The formation energy is relative to ω-Zr (lower in r²SCAN than its usual form), bcc Nb and fcc Ir.", "Our list of phases has no other structure of this formula, so none was compared."], "values": {"formation_energy_eV_per_atom": -0.658, "energy_above_hull_meV_per_atom": 47, "cohesive_energy_eV_per_atom": 7.43, "band_gap_eV": 0.0, "states_at_fermi_level_per_eV_per_atom": 0.56, "unenhanced_sommerfeld_coefficient_mJ_per_K2_per_mol_of_atoms": 1.31, "density_g_per_cm3": 16.0, "volume_Å3_per_atom": 15.8, "magnetic_order": "none", "formation_energy_with_spin_orbit_eV_per_atom": -0.653, "band_gap_with_spin_orbit_eV": 0.0, "states_at_fermi_level_with_spin_orbit_per_eV_per_atom": 0.57, "dimensions_of_bonding": 3, "is_polar": false, "nearest_neighbours_Å": {"Nb–Ir": 2.68, "Ir–Ir": 2.7, "Zr–Ir": 2.75}, "neighbours": {"Zr": "10 Ir at 2.75 to 3.05 Å and 2 Zr at 3.12 Å [cuboctahedron]", "Nb1": "10 Ir at 2.68 to 2.91 Å and 2 Nb at 2.99 Å [cuboctahedron]", "Nb2 and Nb3": "8 Ir at 2.72 to 2.93 Å and 4 Nb at 2.80 to 2.99 Å [cuboctahedron]", "Ir1 and Ir4": "4 Nb at 2.73 to 2.91 Å, 3 Zr at 2.78 to 3.05 Å and 5 Ir at 2.82 to 2.92 Å [cuboctahedron]", "Ir2": "5 Nb at 2.68 to 2.83 Å, 1 Zr at 2.75 Å and 6 Ir (2 at 2.81, 2 at 2.82 and 2 at 2.85 Å) [cuboctahedron]", "Ir3": "5 Ir (1 at 2.75, 2 at 2.82 and 2 at 2.84 Å) and 7 Nb at 2.77 to 2.93 Å [cuboctahedron]", "Ir5": "2 Nb at 2.70 Å, 8 Ir at 2.70 to 2.85 Å and 2 Zr at 2.78 Å [cuboctahedron]", "Ir6": "7 Ir at 2.70 to 2.85 Å, 1 Zr at 2.77 Å and 4 Nb (1 at 2.77 and 3 at 2.79 Å) [cuboctahedron]"}, "shortest_distances_of_other_pairs_Å": {"Zr–Nb": 3.75}, "lowest_mixture_of_other_formulas": [{"formula": "NbIr3", "space_group": "P6_3/mmc", "share_of_atoms": 0.4, "formation_energy_eV_per_atom": -0.687, "structure_is_by_analogy": true}, {"formula": "NbIr", "space_group": "Cmcm", "share_of_atoms": 0.4, "formation_energy_eV_per_atom": -0.59}, {"formula": "ZrIr", "space_group": "Cmcm", "share_of_atoms": 0.2, "formation_energy_eV_per_atom": -0.972, "structure_is_from": "the Materials Project"}], "energy_above_that_mixture_meV_per_atom": 47}, "structure": {"cell": {"a": 8.732, "b": 3.998, "c": 9.057, "beta": 91.43}, "sites": [["Zr", "2e", 0.0561, 0.25, 0.3809], ["Nb", "2e", 0.2504, 0.25, 0.0165], ["Nb", "2e", 0.4426, 0.25, 0.5917], ["Nb", "2e", 0.6523, 0.25, 0.2087], ["Ir", "2e", 0.1514, 0.25, 0.7068], ["Ir", "2e", 0.3567, 0.25, 0.2965], ["Ir", "2e", 0.5463, 0.25, 0.8991], ["Ir", "2e", 0.7527, 0.25, 0.5073], ["Ir", "2e", 0.8444, 0.25, 0.8079], ["Ir", "2e", 0.9448, 0.25, 0.0922]], "relaxed_in": "r²SCAN", "before_relaxation": {"source": "a calculated one from the Alexandria database", "space_group": "P2_1/m", "cell": {"a": 8.8, "b": 4.027, "c": 9.097, "beta": 91.31}, "sites": [["Zr", "2e", 0.056, 0.25, 0.3816], ["Nb", "2e", 0.2499, 0.25, 0.0154], ["Nb", "2e", 0.4427, 0.25, 0.5928], ["Nb", "2e", 0.6523, 0.25, 0.2072], ["Ir", "2e", 0.1515, 0.25, 0.7072], ["Ir", "2e", 0.3572, 0.25, 0.2968], ["Ir", "2e", 0.5469, 0.25, 0.8998], ["Ir", "2e", 0.7518, 0.25, 0.5066], ["Ir", "2e", 0.8443, 0.25, 0.8069], ["Ir", "2e", 0.9452, 0.25, 0.0923]]}}, "notes_on_the_results": {"notes": ["The NbIr₃ in the mixture lies 9 meV per atom below a measured form, which is in space group Pm-3m (COD 1538111).", "No lower state came from starting with parallel or opposed spins."]}, "run_times": {"relaxation_and_ground_state": ["The learned potential PET-MAD, first guess at the structure, which DFT may not use (20 atoms): 10 s on 4 vCPUs (AMD EPYC).", "r²SCAN single point (20 atoms, 36 k-points, spin-polarised): 41 s on 4 vCPUs (Intel Xeon).", "r²SCAN single point, 11 runs: from 9 s (20 atoms, 108 k-points, light settings) to 94 s (40 atoms, 54 k-points, spin-polarised, light settings) on 16 vCPUs (Intel Xeon), summing to 7.3 min.", "r²SCAN relaxation, 2 runs (20 atoms): 27 s (126 k-points, 6 steps) and 66 s (300 k-points, 5 steps) on 16 vCPUs (Intel Xeon).", "r²SCAN single point with band energies (20 atoms, 150 k-points, bands at 226 k-points): 2.0 min on 16 vCPUs (Intel Xeon).", "r²SCAN single point with density of states (20 atoms, 72 k-points, 576-point k-mesh for the density of states): 29 s on 16 vCPUs (Intel Xeon).", "r²SCAN+SOC single point with density of states (20 atoms, 72 k-points, 576-point k-mesh for the density of states): 2.3 min on 16 vCPUs (Intel Xeon).", "Together these used 3.7 vCPU-hours."]}}